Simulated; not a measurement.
{"formula": "GaAlO3", "space_group": "C2/m", "property": "lattice thermal conductivity", "of": {"temperature_K": 300}, "method": {"name": "the phonons' Boltzmann equation with three-phonon, four-phonon and isotope scattering, and wave-like tunnelling between branches, on forces from r²SCAN", "program": "The DFT code, phono3py 4.13 and FourPhonon 1.3, with our own scripts for the force constants", "known_error": "In our test of r²SCAN near 300 K on 44 crystals that are bonded in three dimensions, it lay typically 13% above single crystals' measured values and 50% above polycrystals', and one in ten was off by a factor of 2."}, "notes": ["The conductivity is the ordered model's. Scattering by disorder is left out, so the disordered alloy's may be several times lower, above all where it mixes unlike masses.", "The conductivity is a mean over directions, for the perfect lattice as it is at 0 K, whether or not that survives to this temperature.", "The force constants were fitted to the forces in 142 randomly displaced supercells, with Born charges found by perturbation theory with r²SCAN.", "The strongest bonds set the cubic forces' share, which says little of a loosely held atom.", "The carriers' medians are weighted by the heat that each mode carries, and that of the free path needn't be the product of the other two. These medians follow whichever modes still carry the heat, so more scattering can raise them.", "Branches are counted from the lowest at each wavevector.", "The phonons' mesh has 918 wavevectors, and a listed mode's share of the heat is that of all its equivalent wavevectors together. The modes nearest Γ also stand for the longer waves that the mesh misses, so their shares, and those of the lowest frequencies, depend on the mesh.", "Tunnelling between branches is in the conductivity, and is left out of the shares of the heat and of the medians. Tunnelling isn't calculated again for any figure in grains, with one isotope or without four-phonon scattering.", "The grains' walls are taken to scatter every phonon.", "Wavevectors q are in the reciprocal axes of the conventional cell.", "The remaining notes are on the crystal's structure and ground state.", "The gap in r²SCAN is typically 20 to 30% too narrow, by our tests."], "values": {"conductivity_W_per_m_K": 26, "conductivity_by_axis_W_per_m_K": {"a": 19, "b": 37, "c": 22}, "isotopically_pure_conductivity_W_per_m_K": 27, "conductivity_in_100_nm_grains_W_per_m_K": 14, "lattice_thermal_diffusivity_mm2_per_s": 9.2, "isochoric_heat_capacity_MJ_per_m3_K": 2.88, "heat_carriers": {"median_free_path_nm": 71, "median_speed_km_per_s": 4.2, "median_lifetime_ps": 15, "percent_of_heat_capacity_that_carries_half_the_heat": 1.1}, "frequency_below_which_heat_is_carried_cm-1": {"50%": 102, "90%": 264}, "percent_of_heat_by_frequency_cm-1": {"0 to 50": 18, "50 to 100": 31, "100 to 150": 22, "150 to 200": 11, "200 to 250": 7, "250 to 300": 5, "300 to 350": 2, "over 350": 4}, "percent_of_heat_by_branch": {"1": 23, "2": 28, "3": 22, "4": 6, "5": 4, "6": 3, "7 to 30": 14}, "modes_that_carry_the_most_heat": [{"branch": 1, "at": "q = (0, 1/17, 1/9)", "equivalent_wavevectors": 4, "frequency_cm-1": 42, "speed_km_per_s": 4.9, "lifetime_ps": 130, "percent_of_heat": 3.2}, {"branch": 2, "at": "q = (0, 0, 1/9)", "equivalent_wavevectors": 2, "frequency_cm-1": 29, "speed_km_per_s": 4.6, "lifetime_ps": 280, "percent_of_heat": 3.2}, {"branch": 3, "at": "q = (0, 0, 1/9)", "equivalent_wavevectors": 2, "frequency_cm-1": 60, "speed_km_per_s": 8.8, "lifetime_ps": 74, "percent_of_heat": 3.1}, {"branch": 1, "at": "q = (1/3, 0, 0)", "equivalent_wavevectors": 2, "frequency_cm-1": 44, "speed_km_per_s": 4.5, "lifetime_ps": 120, "percent_of_heat": 2.0}, {"branch": 2, "at": "q = (0, 1/17, 1/9)", "equivalent_wavevectors": 4, "frequency_cm-1": 53, "speed_km_per_s": 5.4, "lifetime_ps": 65, "percent_of_heat": 1.9}, {"branch": 2, "at": "q = (0, 1/17, 0)", "equivalent_wavevectors": 2, "frequency_cm-1": 34, "speed_km_per_s": 5.2, "lifetime_ps": 130, "percent_of_heat": 1.9}, {"branch": 2, "at": "q = (1/3, 0, −1/9)", "equivalent_wavevectors": 2, "frequency_cm-1": 41, "speed_km_per_s": 4.1, "lifetime_ps": 130, "percent_of_heat": 1.7}, {"branch": 2, "at": "q = (1/3, 1/17, −1/9)", "equivalent_wavevectors": 4, "frequency_cm-1": 64, "speed_km_per_s": 5.2, "lifetime_ps": 47, "percent_of_heat": 1.4}], "heat_capacity_weighted_anharmonic_linewidth_percent_of_frequency": 0.91, "cubic_forces_at_classical_thermal_displacements_percent_of_harmonic": 13, "four_phonon_percent_of_heat_carrying_phonons_scattering": 3, "tunnelling_percent_of_conductivity": 1}, "structure": {"cell": {"a": 12.003, "b": 2.954, "c": 5.724, "beta": 104.26}, "sites": [["Ga", "4i", 0.0915, 0, 0.2969], ["Al", "4i", 0.3399, 0, 0.1816], ["O", "4i", 0.1651, 0, 0.6174], ["O", "4i", 0.1751, 0, 0.0611], ["O", "4i", 0.4988, 0, 0.2409]], "relaxed_in": "r²SCAN", "starting_structure": "an ordered model of a disordered alloy, made by putting other elements into a structure from the Materials Project or the Crystallography Open Database and relaxing it with the learned potential PET-OMat"}, "ground_state": {"method": "r²SCAN", "program": "dft", "energy_above_hull_meV_per_atom": 2, "magnetic_order": "none"}, "notes_on_the_results": {"notes": ["The conductivity would be 3% higher without four-phonon scattering, and 2% lower in the relaxation-time approximation.", "Our own correction for the longest sound waves, which phono3py's mesh samples poorly, gives 13% of the conductivity.", "A separate calculation of its harmonic spectrum, by frozen waves, found no imaginary mode at its own wavevectors."]}, "run_times": {"this_property": ["Drawing of randomly displaced supercells: 2 s on 4 vCPUs (Intel Xeon).", "r²SCAN single point, 136 runs: from 4 s (30 atoms, 2×2×2 k-mesh) to 23 s (50 atoms, 2×2×2 k-mesh) on 4 vCPUs (AMD EPYC), summing to 26 min.", "r²SCAN single point, 10 runs (50 atoms): from 4 s (12 k-points) to 11 s (18 k-points) on 16 vCPUs (AMD EPYC), summing to 77 s.", "r²SCAN DFPT permittivity and Born charges with their ground state (10 atoms, 96 k-points, 96-point k-mesh for the density and further k-points of its own for the field's response): 9 s on 16 vCPUs (AMD EPYC).", "phono3py and FourPhonon, phonon Boltzmann transport with three-phonon scattering and randomly sampled four-phonon processes, after a fit of force constants to given forces (10 atoms, 918 three-phonon q-points): 7.1 min on 16 vCPUs (AMD EPYC).", "Together these used 4.0 vCPU-hours."]}}